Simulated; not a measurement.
{"material": "amorphous SiO₂/largely crystalline HfO₂ with an oxide layer of 50% Mg and 50% U", "family": "dipole layers between amorphous silica and largely crystalline hafnia", "design": {"dopant": "U", "codopant": "Mg", "share": 50}, "added_cations_1e14_per_cm2": {"Mg": 3.63, "U": 3.63}, "method": "Learned potentials made this structure. NEP89 quenched the two films, and PET-MAD relaxed them, and then, with every mass set to 25 u, melted the middle of the stack at 5000 K, held it at 3200 K for 4.5 ps, cooled it to 1400 K in 9 ps and then to 100 K, and relaxed it. r²SCAN at 500 eV (PAW, Γ point, dipole correction) then relaxed it for up to 12 steps, towards 0.12 eV/Å. Atoms tagged 0 stayed where the potentials put them, and those tagged 2 moved as one body. The undoped stacks' and crystalline oxides' values were calculated beforehand in the DFT code, with the same PAW files. A threshold shift is the vacuum step of a blank, which is the same stack with a layer of HfO₂, less this stack's.", "check_against_measurements": "This method missed its check: for six elements, differences between mean shifts were 0.32 V off, where 0.25 was allowed and predicting no change gives 0.44. That supports a large change's direction, and not its size. The other quantities are unchecked. No measured shift was compared for U.", "limits": "There is no silicon channel, gate metal or fixed charge, and the layer was put at the interface by hand. The potentials have no explicit long-range electrostatics. PET-MAD's energies favour large dipoles more than r²SCAN's do, so it probably exaggerates differences between layers. The slab's free faces can set its gap. The melt's height is fixed by an assumed volume for each oxide, which the added thickness mostly repeats.", "note": "This is one small glass. Its step scatters from glass to glass by 0.6 to 1.2 V, depending on the layer, so only the mean of many is a prediction. A state's shares are as the DFT code divides it among the atoms, and another division would give other shares.", "zero_of_the_shifts": "The blank only adds HfO₂ to HfO₂, which should shift nothing, yet its vacuum step lies 0.26 ± 0.05 V from that of the stack with no layer, for an unknown cause. So the zero of these shifts is unsure by about that much, and those from the blank were mostly more negative than the measured ones.", "threshold_shift_of_all_cells_V": {"mean": -0.366, "standard_error": 0.068, "cells": 126, "mean_from_the_stack_with_no_layer": -0.092}, "r2SCAN": {"vacuum_step_hafnia_less_silica_eV": -1.414, "slab_gap_eV": 0.733, "highest_filled_state_shares": {"O": 0.94, "Si": 0.05, "Hf": 0.0, "Mg": 0.01, "U": 0.0}, "lowest_empty_state_shares": {"O": 0.1, "Si": 0.0, "Hf": 0.0, "Mg": 0.0, "U": 0.9}, "threshold_shift_V": -0.427, "largest_force_left_eV_per_angstrom": 2.345, "dopants": {"Mg": {"effective_coordination_number": 4.02, "oxygen_bond_angstrom": 2.017, "share_of_its_oxygens_on_Si": 0.47, "share_of_its_oxygens_on_Hf": 0.47}, "U": {"effective_coordination_number": 4.92, "oxygen_bond_angstrom": 2.047, "share_of_its_oxygens_on_Si": 0.16, "share_of_its_oxygens_on_Hf": 0.58}}, "Si_O_Si_bridges": 41, "oxygens_on_one_Si": 14, "O_O_bonds": 0}, "structure_from_the_learned_potentials": {"cell_angstrom": [10.5, 10.5, 30.0], "elements": "O Si O Si O O Si Si O Si O Si O O O O Si O O O O Si Si O O O Si O O O O O Si O O O O Si O O O O Si O O Si Si Si O O O Si O O Si O O O O O O Si Si O O O O O Si Si Si Si O Hf O O Hf O O O Hf Hf O O O Hf O Hf O Hf O O Hf O O O O Hf O O O O O Hf Hf O O Hf Hf O O Hf Hf O Hf O O Hf O O O O O O O O Hf O Hf O Hf O O O O O O Hf O O O Hf Hf Hf O O Mg O O O O U O O O Mg Mg O U O Mg O U O O U O O", "tags": "001110000111110001010111100110010101011101101011111100110110000000000011112222222112121111212222121111112121222222222121111222211122121211112111111111111111111111111111", "positions_angstrom": [[10.264, 2.8, 5.726], [2.263, 7.018, 7.27], [1.123, 4.268, 13.296], [7.596, 1.738, 13.273], [3.968, 7.244, 11.104], [3.798, 2.827, 8.515], [10.419, 5.594, 7.766], [8.931, 3.667, 6.234], [3.517, 6.931, 6.267], [5.05, 8.1, 11.92], [7.232, 0.578, 10.388], [4.637, 2.758, 9.92], [7.038, 2.516, 11.987], [4.569, 1.185, 10.391], [2.628, 7.058, 8.85], [5.298, 7.05, 8.091], [6.586, 6.3, 8.683], [10.473, 9.643, 13.514], [7.691, 7.498, 8.748], [8.717, 6.515, 10.976], [1.378, 5.684, 7.087], [0.042, 0.583, 12.796], [6.929, 9.501, 19.33], [8.933, 2.563, 10.148], [0.344, 0.349, 11.206], [4.754, 1.205, 6.574], [3.985, 2.627, 6.911], [5.333, 9.382, 11.038], [1.189, 1.588, 13.305], [5.816, 10.239, 8.544], [1.142, 0.468, 6.356], [4.664, 6.973, 18.514], [9.658, 3.0, 8.796], [4.602, 8.501, 13.435], [2.437, 2.69, 6.362], [5.447, 8.466, 16.253], [10.167, 6.987, 8.542], [7.222, 6.094, 11.559], [4.139, 3.702, 11.065], [6.241, 5.096, 18.693], [7.506, 3.908, 5.448], [1.69, 8.573, 10.834], [5.712, 0.087, 10.098], [3.308, 9.922, 7.666], [9.144, 1.386, 13.074], [5.055, 7.336, 6.504], [0.554, 9.575, 10.247], [9.049, 7.444, 9.65], [6.41, 5.718, 10.188], [6.784, 0.309, 13.484], [9.595, 8.847, 10.197], [1.82, 5.692, 12.906], [1.452, 8.335, 6.762], [1.031, 9.946, 8.762], [2.478, 7.197, 10.468], [6.261, 2.914, 9.55], [5.306, 8.948, 6.28], [1.672, 6.034, 11.299], [6.517, 7.446, 12.159], [5.923, 6.235, 5.638], [10.247, 4.506, 8.948], [1.723, 9.815, 7.341], [6.281, 4.722, 6.209], [6.855, 5.044, 7.699], [4.933, 3.802, 6.281], [8.547, 2.899, 7.617], [9.44, 5.187, 6.544], [0.447, 2.175, 8.211], [0.943, 2.064, 6.641], [4.836, 10.209, 7.238], [1.614, 2.909, 14.14], [7.388, 2.187, 10.449], [8.989, 6.226, 14.289], [10.002, 7.897, 14.397], [0.722, 6.471, 24.488], [0.717, 8.912, 24.55], [9.472, 2.525, 24.127], [2.468, 6.52, 22.53], [4.218, 6.47, 24.487], [2.469, 1.272, 22.546], [2.468, 7.766, 24.119], [2.531, 4.477, 19.942], [8.575, 1.279, 16.398], [9.468, 9.245, 22.737], [3.519, 1.422, 17.232], [5.971, 2.524, 24.128], [4.379, 0.241, 21.04], [5.846, 1.571, 20.324], [4.176, 2.701, 20.238], [0.813, 9.628, 19.055], [5.966, 6.524, 22.529], [1.26, 6.987, 13.81], [0.721, 5.107, 23.012], [2.469, 3.99, 22.73], [7.72, 8.913, 24.552], [0.72, 3.669, 24.546], [7.685, 2.659, 20.676], [9.469, 7.768, 24.12], [7.751, 5.427, 20.801], [2.072, 8.194, 17.861], [5.609, 10.401, 18.861], [3.38, 5.735, 13.335], [7.551, 0.049, 20.549], [6.761, 2.262, 16.512], [4.219, 10.359, 23.028], [0.682, 4.924, 21.012], [9.472, 6.52, 22.533], [7.621, 4.949, 14.754], [7.72, 10.36, 23.03], [5.971, 3.995, 22.733], [7.721, 1.227, 24.505], [2.47, 2.522, 24.128], [0.719, 10.359, 23.029], [9.473, 3.99, 22.728], [7.723, 5.107, 23.009], [0.723, 1.225, 24.504], [4.217, 8.911, 24.548], [9.337, 1.433, 20.307], [4.221, 1.225, 24.503], [9.521, 0.101, 18.902], [3.227, 6.44, 16.084], [6.603, 8.142, 20.111], [9.524, 2.746, 18.806], [5.97, 9.249, 22.74], [7.723, 3.67, 24.542], [5.97, 1.276, 22.546], [5.969, 7.767, 24.119], [8.268, 9.072, 15.113], [9.225, 9.976, 16.886], [1.597, 2.755, 19.783], [4.219, 5.106, 23.011], [2.468, 9.245, 22.737], [6.56, 2.396, 18.464], [9.47, 1.271, 22.547], [10.308, 7.996, 16.304], [7.718, 6.472, 24.483], [3.13, 4.533, 17.948], [9.88, 6.28, 20.33], [0.661, 10.292, 17.172], [2.733, 10.306, 19.13], [4.219, 3.668, 24.544], [7.947, 4.005, 19.059], [2.692, 1.289, 20.505], [5.886, 6.334, 20.305], [7.726, 9.184, 17.969], [1.497, 6.081, 19.21], [3.077, 3.11, 16.357], [8.063, 3.93, 16.627], [5.713, 0.532, 15.979], [9.246, 5.504, 18.694], [0.445, 5.087, 16.588], [6.242, 9.37, 14.807], [6.273, 6.087, 15.537], [7.233, 2.79, 14.456], [4.198, 5.344, 20.866], [9.97, 2.932, 16.829], [4.206, 4.02, 12.907], [7.077, 5.034, 12.754], [4.869, 5.619, 17.121], [3.165, 9.454, 15.611], [3.215, 7.486, 14.428], [0.716, 0.306, 20.832], [3.846, 10.06, 17.265], [10.338, 8.056, 19.702], [3.229, 3.021, 14.3], [1.268, 6.56, 17.269], [1.099, 2.807, 15.677], [5.146, 3.752, 16.29]]}, "structure_after_r2SCAN": {"cell_angstrom": [10.5, 10.5, 30.0], "elements": "O Si O Si O O Si Si O Si O Si O O O O Si O O O O Si Si O O O Si O O O O O Si O O O O Si O O O O Si O O Si Si Si O O O Si O O Si O O O O O O Si Si O O O O O Si Si Si Si O Hf O O Hf O O O Hf Hf O O O Hf O Hf O Hf O O Hf O O O O Hf O O O O O Hf Hf O O Hf Hf O O Hf Hf O Hf O O Hf O O O O O O O O Hf O Hf O Hf O O O O O O Hf O O O Hf Hf Hf O O Mg O O O O U O O O Mg Mg O U O Mg O U O O U O O", "tags": "001110000111110001010111100110010101011101101011111100110110000000000011112222222112121111212222121111112121222222222121111222211122121211112111111111111111111111111111", "positions_angstrom": [[10.264, 2.8, 5.726], [2.263, 7.018, 7.27], [1.449, 4.176, 13.269], [7.821, 1.896, 13.244], [4.036, 7.325, 11.136], [3.798, 2.827, 8.515], [10.419, 5.594, 7.766], [8.931, 3.667, 6.234], [3.517, 6.931, 6.267], [5.141, 8.2, 11.93], [7.2, 0.611, 10.439], [4.663, 2.821, 9.884], [7.154, 2.654, 11.979], [4.557, 1.269, 10.368], [2.628, 7.058, 8.85], [5.298, 7.05, 8.091], [6.586, 6.3, 8.683], [10.657, 9.714, 13.491], [7.691, 7.498, 8.748], [8.765, 6.45, 10.938], [1.378, 5.684, 7.087], [0.256, 0.665, 12.77], [7.79, 9.944, 19.358], [8.969, 2.522, 10.145], [0.508, 0.378, 11.19], [4.754, 1.205, 6.574], [3.985, 2.627, 6.911], [5.182, 9.562, 11.135], [1.44, 1.565, 13.401], [5.816, 10.239, 8.544], [1.142, 0.468, 6.356], [5.187, 7.336, 18.701], [9.658, 3.0, 8.796], [4.878, 8.408, 13.535], [2.437, 2.69, 6.362], [6.02, 8.919, 16.818], [10.167, 6.987, 8.542], [7.239, 6.153, 11.502], [4.204, 3.799, 11.008], [6.964, 5.651, 18.558], [7.506, 3.908, 5.448], [1.692, 8.528, 10.847], [5.676, 0.15, 10.098], [3.308, 9.922, 7.666], [9.348, 1.459, 12.991], [5.055, 7.336, 6.504], [0.594, 9.566, 10.249], [9.061, 7.45, 9.646], [6.425, 5.686, 10.173], [6.924, 0.536, 13.528], [9.622, 8.844, 10.239], [2.109, 5.583, 12.827], [1.452, 8.335, 6.762], [1.031, 9.946, 8.762], [2.558, 7.203, 10.465], [6.294, 2.932, 9.521], [5.306, 8.948, 6.28], [1.837, 5.966, 11.265], [6.668, 7.633, 11.875], [5.923, 6.235, 5.638], [10.247, 4.506, 8.948], [1.723, 9.815, 7.341], [6.281, 4.722, 6.209], [6.855, 5.044, 7.699], [4.933, 3.802, 6.281], [8.547, 2.899, 7.617], [9.44, 5.187, 6.544], [0.447, 2.175, 8.211], [0.943, 2.064, 6.641], [4.836, 10.209, 7.238], [2.126, 2.888, 14.081], [7.408, 2.217, 10.434], [8.996, 6.451, 14.118], [10.331, 7.919, 14.207], [1.482, 6.986, 24.383], [1.477, 9.427, 24.445], [10.231, 3.039, 24.022], [3.228, 7.035, 22.425], [4.977, 6.984, 24.382], [3.229, 1.787, 22.441], [3.228, 8.281, 24.014], [3.305, 4.757, 19.944], [9.289, 1.824, 16.292], [10.228, 9.76, 22.632], [4.441, 1.732, 17.134], [6.73, 3.039, 24.022], [5.115, 0.671, 20.913], [6.647, 2.016, 20.265], [4.795, 3.086, 20.188], [1.465, 10.073, 18.824], [6.725, 7.039, 22.424], [1.543, 6.896, 13.762], [1.481, 5.622, 22.906], [3.228, 4.505, 22.625], [8.479, 9.427, 24.447], [1.479, 4.184, 24.441], [8.59, 3.114, 20.494], [10.228, 8.283, 24.015], [8.458, 5.867, 20.7], [2.658, 8.648, 17.591], [6.447, 10.81, 18.847], [3.669, 5.603, 13.234], [8.306, 0.5, 20.546], [7.431, 2.656, 16.489], [4.979, 10.874, 22.923], [1.438, 5.692, 20.806], [10.231, 7.035, 22.428], [7.627, 5.226, 14.747], [8.48, 10.875, 22.925], [6.73, 4.51, 22.628], [8.48, 1.742, 24.4], [3.229, 3.037, 24.023], [1.479, 10.874, 22.923], [10.232, 4.505, 22.623], [8.482, 5.621, 22.904], [1.482, 1.74, 24.399], [4.977, 9.426, 24.443], [10.446, 2.182, 20.155], [4.98, 1.74, 24.398], [10.347, 0.778, 18.792], [3.657, 6.58, 16.131], [7.464, 8.528, 20.04], [10.311, 3.394, 18.563], [6.73, 9.764, 22.635], [8.482, 4.184, 24.437], [6.729, 1.791, 22.441], [6.728, 8.282, 24.014], [8.483, 9.276, 15.04], [9.784, 10.467, 16.668], [2.039, 3.118, 20.06], [4.978, 5.621, 22.906], [3.228, 9.76, 22.632], [7.186, 2.912, 18.435], [10.23, 1.786, 22.442], [10.705, 8.25, 16.075], [8.477, 6.987, 24.378], [4.233, 4.452, 18.003], [10.406, 6.824, 20.305], [1.197, 10.561, 16.902], [3.418, 10.71, 18.964], [4.978, 4.182, 24.439], [8.659, 4.485, 18.913], [3.408, 1.635, 20.449], [6.558, 6.795, 20.224], [8.644, 9.632, 18.034], [2.608, 6.163, 18.665], [3.859, 3.304, 16.106], [8.575, 4.412, 16.51], [6.791, 0.728, 16.162], [9.989, 6.044, 18.593], [0.953, 5.415, 16.504], [6.532, 9.546, 14.912], [6.554, 6.713, 15.583], [7.657, 3.027, 14.396], [4.918, 5.718, 20.796], [10.641, 3.553, 16.591], [4.826, 4.074, 12.744], [6.834, 5.213, 12.788], [5.362, 5.985, 17.196], [4.594, 10.354, 15.34], [3.592, 7.189, 14.319], [1.515, 0.619, 20.727], [4.769, 10.38, 17.357], [11.182, 8.348, 19.34], [3.756, 2.961, 14.068], [1.568, 7.032, 17.236], [1.805, 3.011, 15.674], [5.915, 4.216, 15.949]]}, "run_times": ["melt and quench of 2 cells with the learned potential PET-MAD, 64 runs (168 atoms): 2,465 to 4,937 s each on 4 vCPUs (AMD EPYC, Intel Xeon).", "r²SCAN relaxation, 128 runs (168 atoms): 427 to 2,432 s each on 16 vCPUs (AMD EPYC, Intel Xeon).", "HSE06 single point, 4 runs (168 atoms): 837 to 1,033 s each on 16 vCPUs (AMD EPYC)."]}